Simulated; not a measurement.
{"formula": "BaCo3(P2O7)2", "space_group": "P2_1/c", "property": "magnetic ordering temperature, exchange couplings and magnons", "method": {"name": "r²SCAN+U (U = 2.3 eV on Co) fit to collinear orders' energies, with a classical Monte Carlo", "program": "The DFT code and UppASD 6.0.2", "known_error": "On oxides and fluorides with a U it was mostly too low, and came within a quarter of the measured ordering temperature for 7 of 9 in our first test but only 1 of 11 in a second, where it gave 0.1 to 2 times the measured one, and it was far too high for a ferromagnetic iodide."}, "notes": ["The couplings are from the energies of collinear orders, with the relaxed crystal held. 22 runs were made, in cells of up to 88 atoms. The k-meshes have 12 to 27 points.", "The magnons are from linear spin-wave theory without anisotropy.", "The Curie–Weiss temperature is much rougher than an ordering temperature, and can have the wrong sign where couplings compete.", "A coupling's neighbours are the number of such pairs that an atom of its first site has, on average.", "With the same couplings, quantum spins S would have mean-field and Curie–Weiss temperatures (S + 1)/S times as large as these classical ones.", "With a U the couplings and magnons may still be too strong. Classical spins order too low, which can hide that in the temperature.", "An element's sites are numbered as they come in the structure.", "The remaining notes are on the crystal's structure and ground state.", "In our tests on oxides, the gap in r²SCAN with a U missed measured ones by 0.5 eV on average, and was about as often too wide as too narrow.", "r²SCAN+U can choose the wrong magnetic order, or give one to a crystal that really has none."], "structure": {"cell": {"a": 7.598, "b": 7.847, "c": 9.68, "beta": 112.83}, "sites": [["Ba", "2a", 0, 0, 0], ["Co", "2b", 0.5, 0, 0], ["Co", "4e", 0.3158, 0.123, 0.4739], ["P", "4e", 0.1103, 0.0478, 0.6991], ["P", "4e", 0.3996, 0.703, 0.1964], ["O", "4e", 0.0897, 0.5076, 0.8105], ["O", "4e", 0.1265, 0.165, 0.5812], ["O", "4e", 0.1926, 0.6358, 0.1792], ["O", "4e", 0.2343, 0.1106, 0.8586], ["O", "4e", 0.361, 0.6268, 0.6176], ["O", "4e", 0.4784, 0.5765, 0.1149], ["O", "4e", 0.49, 0.2078, 0.134]], "relaxed_in": "r²SCAN+U (U = 2.3 eV on Co)", "starting_structure": "a measured one from the Crystallography Open Database"}, "values": {"neel_temperature_K": 10, "mean_field_temperature_K": 15, "curie_weiss_temperature_K": -3.0, "model_keeps_the_order": true, "magnon_bandwidth_meV": 3.8, "fastest_magnon_speed_km_per_s": 0.94, "slowest_magnon_speed_km_per_s": 0.55, "mean_spins_with_what_they_induce_μB": {"Co1": 3.0, "Co2": 3.0}, "chief_couplings": [{"pair": "Co1–Co2", "distance_Å": 3.24, "neighbours": 2, "spins": "parallel", "J_meV": 0.77}, {"pair": "Co1–Co2", "distance_Å": 4.83, "neighbours": 2, "spins": "opposed", "J_meV": -0.58}, {"pair": "Co1–Co2", "distance_Å": 5.38, "neighbours": 2, "spins": "opposed", "J_meV": -0.02}, {"pair": "Co1–Co2", "distance_Å": 6.19, "neighbours": 2, "spins": "opposed", "J_meV": -0.64}, {"pair": "Co1–Co2", "distance_Å": 6.96, "neighbours": 2, "spins": "parallel", "J_meV": -0.02}, {"pair": "Co2–Co2", "distance_Å": 3.27, "neighbours": 1, "spins": "parallel", "J_meV": 0.7}, {"pair": "Co2–Co2", "distance_Å": 5.23, "neighbours": 2, "spins": "opposed", "J_meV": -0.09}, {"pair": "Co2–Co2", "distance_Å": 5.37, "neighbours": 1, "spins": "parallel", "J_meV": -0.12}, {"pair": "Co2–Co2", "distance_Å": 6.41, "neighbours": 2, "spins": "opposed", "J_meV": -0.05}, {"pair": "Co2–Co2", "distance_Å": 6.48, "neighbours": 1, "spins": "parallel", "J_meV": 0.03}, {"pair": "Co1–Co1", "distance_Å": 6.23, "neighbours": 4, "spins": "opposed", "J_meV": -0.25}]}, "ground_state": {"method": "r²SCAN+U", "program": "dft", "energy_above_hull_meV_per_atom": 0, "magnetic_order": "antiferromagnetic"}, "notes_on_the_results": {"notes": ["They are fitted to E = −Σ J e·e over pairs of unit vectors, so a positive J favours parallel spins. There are 14 couplings, out to 7.2 Å, which take in those of longer bonds. Of the couplings, 3 are too small to tell from none, and taken as none. The fit misses the energies by 0.01 meV per spin, where those energies span 2.7 meV per spin.", "All of one atom's couplings add up to: Co1 +5.00, Co2 +2.89 meV. In such a sum each counts as positive where it favours this order. In the model, parallel spins lie 2.2 meV per spin above this order, with the structure held.", "In the model this order is stable against every small turn, so no spiral, canting or other order lies lower."]}, "run_times": {"this_property": ["r²SCAN+U single point, 22 runs (spin-polarised): from 24 s (44 atoms, 3×3×3 k-mesh) to 95 s (88 atoms, 12 k-points) on 16 vCPUs (AMD EPYC), summing to 22 min.", "UppASD, classical Heisenberg Monte Carlo temperature scan with the model's ground state and spin waves (6 spins and 38 couplings per cell, supercells of some thousands of spins): 27 s on 16 vCPUs (AMD EPYC).", "Together these used 6.0 vCPU-hours."]}}